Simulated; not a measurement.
{"step": "Ti(CH3CH(CH3)O)4* → Ti(CH3CH(CH3)O)3* + CH3CH(CH3)O*", "face": "Al₃Ti(110)", "about": "Part of a network of reactions for the thermal atomic layer deposition of Al3Ti on itself. The slab was cut from the crystal at rev-vdW-DF2's lattice (a = 3.833, c = 8.610 Å), and is 8.1 Å thick, with its lowest 57% of atoms held and Al outermost. In rev-vdW-DF2 it had the lowest surface energy of 23 endings of 9 low-index faces that aren't polar, each in its smallest cell, at chemical potentials midway between those of the film's equilibria with its two neighbouring solids. In rev-vdW-DF2's tests of this slab with Cl, CO and an adatom, a finer k-mesh than the energies' moved an energy of adsorption by up to 0.03 eV (1.9%), a wider cell (where the site was the same) by 0.007 eV (0.5%), and more held layers by 0.07 eV (4.5%), where the percentages are of those energies' mean size.", "method": "Plane-wave PAW DFT in our DFT code. rev-vdW-DF2 made the structures and vibrations, from starts that learned potentials proposed, and r²SCAN+rVV10, optB88-vdW and RPBE are single points on those structures. optB88-vdW is close kin to rev-vdW-DF2, so their agreement shows little, and RPBE has no dispersion, so it binds large fragments too weakly. A star marks what is adsorbed. Each fragment is alone in its cell on a clean face, where a film that grows is crowded and rough. Energies are electronic, with no zero-point energy unless they say so. The slab is Al88Ti24, with its lowest 64 atoms held, in a cell of 1.87 nm² by 27.5 Å, with a dipole correction. Its k-mesh is 2×2 shifted for structures and 2×2 shifted for energies, which are extrapolated from a Gaussian smearing of 0.2 eV. Each energy had a search for lower electronic states. rev-vdW-DF2's also tested for a magnet, and the other methods have spin only where it found one. Wavenumbers are with the slab held still, so by the reduced mass the stretch of a bond to one of its atoms is too low, by up to about half where that atom is much the lighter. Reactants and products are each at their lowest found, and apart, from runs that aren't among those timed here. For a metal complex that any cycle doses, a whole silane, H2, O2, O3 and N2O, that is only among the forms in which it lands from the gas. Free molecules and solids were relaxed in rev-vdW-DF2 too, in cells and meshes of their own, and each method has one cutoff for them and the slab. Atoms count as bonded within 1.22 times the sum of their covalent radii plus 0.1 Å, and hollows of different stacking aren't told apart.", "search": "The learned potential PET-MAD began 18 scans and 40 guesses with the bonds half made, and refined the lowest, which it also tried at 24 other places. Another learned potential climbed from 32 copies of the lowest tops. DFT tried 4 of the lowest paths, and a lower one may exist. Moves between sites and conformers are taken to be faster than the step. One calculator jumped between all these structures, which is the likely cause of any warning on its trajectory's energy.", "known_errors": ["Against 15 barriers of small molecules on Ru, Rh, Ir and NiAl, derived from measurements (three are those of functionals that match molecular beams, one of them RPBE), the mean absolute error was 0.41 eV (46% of the mean size) in rev-vdW-DF2, 0.50 (55%) in r²SCAN+rVV10, 0.35 (39%) in optB88-vdW and 0.16 (18%) in RPBE. On average rev-vdW-DF2 put the 7 from the gas 0.56 eV (77%) too low, the 5 splittings on the surface 0.29 eV (31%) too low and the 3 recombinations 0.28 eV (22%) too high. In rev-vdW-DF2, 29 differences between them of over 0.2 eV (0.87 on average) were 58% off, and 86% had the right sign. So rev-vdW-DF2 missed our pass mark (0.2 eV and 25%, with differences under 50% off and 85% right in sign). RPBE met it. Trends between faces are barely tested. No measured case had a halogen, a precursor or a large ligand, or was on Mo or a silicide.", "In all 26 whole reactions that were checked against tabulated enthalpies (of metal halides, carbonyls and RuO₄), all four methods put the way from the gaseous precursor to the film too far uphill, by a mean 1.6 to 1.9 eV a molecule (47% to 57% of the mean size). Their spread doesn't show this error, and how it's shared among the steps is unknown.", "A random 162 steps were searched again on PET-MAD alone, about three times as hard and from another seed. In rev-vdW-DF2 its top was over 0.1 eV lower (about 14% of a typical barrier) in 24, and that much higher in 11. Only 10 of the lower ones were converged saddles that lead to the products, and those were at most 0.5 eV lower.", "As a test of the program alone, VASP made r²SCAN+rVV10 single points on the same structures for 1099 steps of smaller fragments without spin. Its barriers differed from our DFT code's by a mean 0.004 eV (0.6% of their mean size), and by at most 0.03."], "outcome": "The top is a saddle that was converged on DFT's forces, with a negative curvature along its mode. DFT relaxations from its two sides gave the structures before and after it. Those could stop at 0.05 eV/Å, so either may be a shelf and no true minimum.", "top_above_the_reactants_eV": {"rev-vdW-DF2": 0.76, "r²SCAN+rVV10": 0.86, "optB88-vdW": 0.78, "RPBE": 0.6, "range": "0.26 eV, 35% of their mean size (0.10 eV without RPBE)"}, "top_above_the_free_molecule_eV": {"rev-vdW-DF2": -2.44, "r²SCAN+rVV10": -2.62, "optB88-vdW": -2.69, "RPBE": 0.27, "range": "2.96 eV, 148% of their mean size (0.25 eV without RPBE)", "signs": "differ, but only by RPBE's"}, "reaction_energy_eV": {"rev-vdW-DF2": 0.15, "r²SCAN+rVV10": 0.19, "optB88-vdW": 0.25, "RPBE": -0.54, "range": "0.79 eV, 280% of their mean size (0.10 eV without RPBE)", "signs": "differ, but only by RPBE's"}, "rates": {"about": "By transition-state theory, at kT/h over the highest in free energy of the top and the two sides, with no tunnelling, diffusion or count of equivalent paths. Where two fragments meet, a constant is per site, and is to be multiplied by both coverages. The adsorbate's atoms vibrate harmonically on a rigid slab, with imaginary modes and those under 50 cm⁻¹ raised to that, which understates the entropy of what is loosely bound.", "°C": [200, 300, 400], "forward": {"rev-vdW-DF2_zero_point_change_to_the_top_eV": -0.04, "rev-vdW-DF2_prefactor_over_the_top_at_300_°C_per_s": "2.5e+13", "log10_rate_constant_per_s": {"rev-vdW-DF2": [5.6, 7.0, 8.0], "r²SCAN+rVV10": [4.6, 6.2, 7.3], "optB88-vdW": [5.5, 6.9, 7.9], "RPBE": [7.4, 8.5, 9.3], "range": [2.8, 2.3, 2.0], "range_without_RPBE": [1.0, 0.8, 0.7]}}, "backward": {"rev-vdW-DF2_zero_point_change_to_the_top_eV": -0.01, "rev-vdW-DF2_prefactor_over_the_top_at_300_°C_per_s": "7.2e+10", "log10_rate_constant_per_s": {"rev-vdW-DF2": [4.4, 5.6, 6.3], "r²SCAN+rVV10": [3.8, 5.1, 5.9], "optB88-vdW": [5.3, 6.2, 6.9], "RPBE": [-1.1, 1.0, 2.4], "range": [6.4, 5.2, 4.5], "range_without_RPBE": [1.5, 1.1, 1.0]}}, "from_the_gas": {"about": "Of an ideal gas that is trapped at every collision, and then either leaves or takes this step, on 15 sites a nm².", "collisions_per_site_and_s_at_10_Pa": [4800.0, 4400.0, 4000.0], "log10_chance_per_collision": {"rev-vdW-DF2": [0.0, 0.0, 0.0], "r²SCAN+rVV10": [0.0, 0.0, 0.0], "optB88-vdW": [0.0, 0.0, 0.0], "RPBE": [-13.2, -12.6, -12.1], "range": [13.2, 12.6, 12.1], "range_without_RPBE": [0.0, 0.0, 0.0]}}}, "in_rev-vdW-DF2": {"apart": {"Ti(CH3CH(CH3)O)4*": "Ti to 4 Al and 1 Ti; O to 1 Al (×4)", "Ti(CH3CH(CH3)O)3*": "Ti to 4 Al and 1 Ti; O to 1 Al (×2)", "CH3CH(CH3)O*": "O to 2 Al"}, "along_the_path": {"before": {"eV_against_the_top_on_the_structures_mesh": -0.77, "parting_Ti1–O12_Å": 2.04, "bonded": "Ti to 4 Al and 1 Ti; O to 1 Al (×4)"}, "top": {"eV_against_the_top_on_the_structures_mesh": 0.0, "parting_Ti1–O12_Å": 2.98, "bonded": "Ti to 4 Al and 1 Ti; O to 2 Al; O to 1 Al (×3)"}, "after": {"eV_against_the_top_on_the_structures_mesh": -0.19, "parting_Ti1–O12_Å": 3.81, "bonded": "Ti to 4 Al and 1 Ti; O to 2 Al; O to 1 Al (×3)"}}, "at_the_top": {"bonds_to_the_slab_Å": {"Ti1–Ti(s)": [2.7], "Ti1–Al(s)": [2.83, 2.85, 2.92, 3.02], "O12–Al(s)": [1.86, 2.33], "O23–Al(s)": [1.9], "O34–Al(s)": [1.93], "O45–Al(s)": [1.93]}, "own_bonds_Å": {"C2–C6": 1.52, "C6–C8": 1.52, "C6–O12": 1.45, "C13–C17": 1.52, "C17–C19": 1.52, "Ti1–O23": 1.99, "C17–O23": 1.46, "C24–C28": 1.52, "C28–C30": 1.52, "Ti1–O34": 2.02, "C28–O34": 1.46, "C35–C39": 1.52, "C39–C41": 1.52, "Ti1–O45": 1.99, "C39–O45": 1.45}, "bader_charge_e": -2.11, "bader_charges_e": {"Ti1": 1.26, "C2": 0.02, "C6": 0.48, "C8": 0.0, "O12": -1.38, "C13": 0.0, "C17": 0.47, "C19": 0.02, "O23": -1.29, "C24": 0.01, "C28": 0.46, "C30": 0.02, "O34": -1.31, "C35": 0.02, "C39": 0.47, "C41": 0.01, "O45": -1.31}, "work_function_eV": {"clean": 4.31, "with_it": 3.17}, "d_band_centre_of_the_bonded_atoms_when_clean_eV": 1.23, "largest_move_of_a_slab_atom_Å": 0.14, "wavenumbers_cm-1": "153i 39 51 60 61 69 86 89 97 111 114 121 123 130 135 138 154 174 177 185 206 217 224 228 231 234 246 262 267 274 277 284 296 329 349 378 401 406 409 438 455 487 494 499 507 511 553 803 804 809 819 894 894 896 898 901 905 906 910 912 915 917 921 1081 1086 1087 1093 1116 1118 1121 1122 1145 1147 1148 1152 1292 1302 1304 1307 1313 1316 1317 1319 1344 1344 1346 1348 1361 1362 1364 1365 1415 1418 1421 1421 1423 1425 1427 1428 1432 1434 1439 1441 1443 1447 1449 1453 2857 2872 2891 2910 2919 2923 2928 2932 2932 2933 2944 2947 2986 2994 2994 2996 3001 3002 3003 3004 3006 3010 3013 3014 3018 3023 3028 3032", "structure_Å": "Ti1 0.00 0.00 1.45; C2 1.58 -4.03 3.47; H3 1.40 -4.32 4.52; H4 1.91 -4.92 2.92; H5 2.40 -3.30 3.45; C6 0.32 -3.46 2.84; H7 -0.04 -2.61 3.46; C8 -0.79 -4.49 2.78; H9 -1.69 -4.09 2.29; H10 -0.47 -5.38 2.20; H11 -1.07 -4.82 3.79; O12 0.65 -2.91 1.54; C13 1.02 3.67 2.97; H14 0.70 4.49 2.31; H15 1.95 3.24 2.55; H16 1.26 4.09 3.96; C17 -0.07 2.62 3.10; H18 0.26 1.86 3.83; C19 -1.39 3.22 3.56; H20 -2.18 2.46 3.60; H21 -1.71 4.01 2.86; H22 -1.28 3.67 4.56; O23 -0.27 1.93 1.84; C24 -3.67 -1.69 3.20; H25 -4.26 -1.79 2.28; H26 -4.36 -1.52 4.04; H27 -3.14 -2.64 3.38; C28 -2.67 -0.55 3.10; H29 -3.22 0.40 2.91; C30 -1.85 -0.41 4.37; H31 -1.08 0.37 4.29; H32 -2.51 -0.14 5.21; H33 -1.36 -1.36 4.62; O34 -1.80 -0.75 1.95; C35 2.07 -0.48 4.23; H36 1.63 0.43 4.66; H37 1.26 -1.21 4.05; H38 2.75 -0.91 4.98; C39 2.84 -0.17 2.96; H40 3.34 -1.09 2.60; C41 3.87 0.92 3.20; H42 4.60 0.58 3.95; H43 3.39 1.84 3.57; H44 4.42 1.16 2.27; O45 1.92 0.23 1.91; Ti(s) -0.06 -0.06 -1.24; Al(s) -2.45 -0.88 0.14; Al(s) 2.39 0.69 0.10; Al(s) 0.11 2.48 0.07; Al(s) -0.32 -2.62 -0.02; Al(s) 1.83 -4.24 0.03"}}, "notes": ["Whatever has over nine atoms other than H is in a wider cell than the rest. Each energy is taken against its own cell's clean slab."], "run_times": ["a search for a fragment's poses with the learned potential PET-MAD (157 atoms): 4,844 s on 16 vCPUs (AMD EPYC).", "a search for a step's saddles with the learned potential PET-MAD (157 atoms): 2,225 s on 16 vCPUs (Intel Xeon).", "rev-vdW-DF2 search for a saddle and its ends in our DFT code, with the learned potential PET-MAD choosing the steps, 2 runs (157 atoms): 699 to 1,192 s each on 16 vCPUs (AMD EPYC).", "rev-vdW-DF2 relaxation of a slab in our DFT code (112 atoms): 39 s on 16 vCPUs (AMD EPYC).", "rev-vdW-DF2 single point on a slab in our DFT code, with a search for lower electronic states, 3 runs (112 to 157 atoms): 21 to 260 s each on 16 vCPUs (AMD EPYC).", "r²SCAN+rVV10 single point on a slab in our DFT code, with a search for lower electronic states, 2 runs (112 to 157 atoms): 121 to 190 s each on 16 vCPUs (AMD EPYC, Intel Xeon).", "optB88-vdW single point on a slab in our DFT code, with a search for lower electronic states, 2 runs (112 to 157 atoms): 41 to 66 s each on 16 vCPUs (AMD EPYC).", "RPBE single point on a slab in our DFT code, with a search for lower electronic states, 2 runs (112 to 157 atoms): 27 to 35 s each on 16 vCPUs (AMD EPYC).", "searches for saddles and their ends with a learned potential, and not DFT (157 atoms): 12 s on one shared H100.", "rev-vdW-DF2 force constants of an adsorbate by finite differences in our DFT code, 8 runs (157 atoms): 873 to 2,827 s each on 16 vCPUs (AMD EPYC, Intel Xeon)."]}